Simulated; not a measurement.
{"formula": "Ba2CaAl2Sb4", "space_group": "C2/m", "property": "refractive index and optical absorption", "method": {"name": "r²SCAN with spin–orbit coupling, by independent particles, with the shift that would give HSE06's gap without the coupling, and without excitons, local fields or phonons", "program": "dft", "known_error": "In our tests it missed 15 measured gaps of compounds of Tl, Pb or Bi by 0.4 eV on average, mostly too low, and eight refractive indices were 4% too high."}, "notes": ["Each transition is smeared by 0.1 eV, which limits how well an onset is placed."], "caution": "Some of these results are doubtful; see the notes after them.", "values": {"refractive_index_at_long_wavelengths": 3.5, "electronic_permittivity": 12.2, "refractive_index_at_589_nm": 3.79, "refractive_index_at_589_nm_by_polarisation": {"perpendicular to the ab plane": 3.58, "along b": 3.83, "along a": 3.98}, "birefringence_at_long_wavelengths": 0.245, "birefringence_at_589_nm": 0.397, "abbe_number": null, "onset_of_direct_absorption_at_1_per_μm_eV": 0.51, "onset_above_band_gap_eV": 0.18, "onset_of_direct_absorption_at_10_per_μm_eV": 1.67, "direct_absorption_at_589_nm_per_μm": 18, "efficiency_of_an_ideal_solar_cell_0.5_μm_thick_by_direct_absorption_percent": 5.1}, "structure": {"cell": {"a": 16.791, "b": 4.419, "c": 8.254, "beta": 109.37}, "sites": [["Ba", "4i", 0.1247, 0, 0.5513], ["Ca", "2a", 0, 0, 0], ["Al", "4i", 0.3312, 0, 0.0232], ["Sb", "4i", 0.2098, 0, 0.189], ["Sb", "4i", 0.4807, 0, 0.2566]], "relaxed_in": "r²SCAN+rVV10", "starting_structure": "a calculated one from the Alexandria database"}, "ground_state": {"method": "r²SCAN+rVV10", "program": "dft", "energy_above_hull_meV_per_atom": 3, "magnetic_order": "none"}, "notes_on_the_results": {"notes": ["Every transition is moved up by 0.18 eV, which without the coupling would make the least direct gap 0.38 eV, as in HSE06. The coupling narrows r²SCAN's least direct gap by 0.04 eV, to 0.16 eV, which the shift makes 0.34 eV. It narrows r²SCAN's band gap by 0.01 eV, and the same change turns the 0.34 eV in HSE06 into 0.32 eV.", "Some polarisation reaches 1 per μm at 0.46 eV, and at 1.24 eV all of them do, a spread of 0.78 eV. The first polarisation lies along b and the last at 7° from a, 90° apart. In between, the strongest absorption falls back to 1.7 per μm, at 0.80 eV.", "Up to 7 eV, the mean ε₂, smoothed by 0.1 eV, has peaks of 1.4 at 0.6 eV and 16 at 4.0 eV.", "Light of 589 nm lies above the direct gap, so the index there is the real part of a complex one, which we haven't tested and which can change fast with the wavelength. The mean index rises by 0.1378 from 656 to 486 nm, for an Abbe number of 20.3, which doesn't count, since the crystal absorbs at or near those wavelengths.", "Sunlight (AM1.5G) offers 68.5 mA/cm² above the band gap of 0.32 eV, of which a film 500 nm thick on a mirror, with no reflection at its front, absorbs 58.7. With only the radiative loss of a perfect absorber with that gap, a film's efficiency would be 5.1%. That is as uncertain as the absorption near the edge.", "Without the coupling, by the same functional and shift, absorption would reach 1 per μm at 0.55 eV, which is 0.21 eV above its band gap of 0.34 eV; the spread between polarisations would be 0.84 eV; at 589 nm the absorption would be 19 per μm and the index 3.80; a film's efficiency would be 5.5%.", "The shift exceeds the unshifted direct gap with the coupling, so the strength of the absorption near the edge is uncertain.", "The onsets share the error of HSE06's gap. In our tests on 27 semiconductors to which it gave under 1 eV, HSE06 missed the measured gap by 0.2 eV on average.", "The remaining notes are on the crystal's structure and ground state.", "In r²SCAN+rVV10, a gap as narrow as this crystal's is often half the real one, or less."]}, "run_times": {"this_property": ["r²SCAN single point, 2 runs (9 atoms): 8 s (36 k-points) and 19 s (144 k-points) on 4 vCPUs (AMD EPYC).", "r²SCAN single point with band energies (9 atoms, 80 k-points, bands at 142 k-points): 18 s on 16 vCPUs (AMD EPYC).", "r²SCAN single point with band energies, 2 runs (9 atoms, 80 k-points): 12 s (bands at 15 k-points) and 15 s (bands at 31 k-points) on 4 vCPUs (AMD EPYC).", "HSE06 single point with band energies, 2 runs (9 atoms, 72 k-points): 24 s (bands at 5 k-points) and 25 s (bands at 7 k-points) on 16 vCPUs (AMD EPYC).", "r²SCAN+SOC single point with band energies (9 atoms, 60 k-points, with a search for the band edges over many further k-points): 15 s on 16 vCPUs (AMD EPYC).", "r²SCAN+SOC ground state and band symmetries (9 atoms, 144 k-points): 50 s on 16 vCPUs (AMD EPYC).", "r²SCAN+SOC single point with independent-particle optics (9 atoms, 200 k-points, 1,600-point k-mesh for the optics, 228 bands): 6.5 min on 16 vCPUs (AMD EPYC).", "r²SCAN single point with independent-particle optics (9 atoms, 200 k-points, 1,600-point k-mesh for the optics, 114 bands): 48 s on 16 vCPUs (AMD EPYC).", "r²SCAN single point with independent-particle optics (9 atoms, 135 k-points, 114 bands, k·p interpolation between the k-points): 80 s on 4 vCPUs (AMD EPYC).", "Together these used 2.7 vCPU-hours."]}}